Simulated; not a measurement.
{"formula": "MgPtSb", "space_group": "F-43m", "property": "Bader charges", "method": {"name": "r²SCAN, with Bader's analysis of the density", "program": "our DFT code", "known_error": "In our tests on over 100 crystals, our DFT code's and VASP's mean charges of an element differed by 0.01 e in the median, and by about 0.3 e at most, in perchlorates, where our DFT code's match a calculation with all the electrons."}, "notes": ["A Bader charge is not an oxidation state: in a salt it's usually smaller, and in an alloy it also counts how the atoms share the space.", "Our own script averages the atoms' charges, and gives any maximum of the density on a bond between two like atoms of a non-metal or metalloid to those atoms.", "Electrons between the atoms, as in an electride, count as an atom's unless the density has a maximum there.", "The values leave out spin–orbit coupling."], "values": {"mean_charges_e": {"Mg": 1.63, "Pt": -1.73, "Sb": 0.1}, "mean_basin_volumes_Å3": {"Mg": 6.0, "Pt": 29.6, "Sb": 26.7}}, "structure": {"cell": {"a": 6.293}, "sites": [["Mg", "4a", 0, 0, 0], ["Pt", "4c", 0.25, 0.25, 0.25], ["Sb", "4b", 0.5, 0.5, 0.5]], "relaxed_in": "r²SCAN", "starting_structure": "a calculated one from the Materials Project"}, "ground_state": {"method": "r²SCAN", "program": "our DFT code", "energy_above_hull_meV_per_atom": 0, "magnetic_order": "none"}, "run_times": {"this_property": ["Our DFT code, r²SCAN single point with Bader charges (3 atoms, 15×15×15 k-mesh): 10 s on 4 vCPUs (Intel Xeon)."]}}